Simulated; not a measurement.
{"formula": "Ru4ZnAl5", "space_group": "P4/mmm", "property": "plasma frequency and Fermi velocity", "method": {"name": "r²SCAN", "program": "The DFT code and BoltzTraP2 26.3.1", "known_error": "In our tests on 28 metals, its plasma frequencies missed the measured ones by 13% in the median and were mostly too high, most of all in the magnets Fe and FeSn, at 1.7 and 2.6 times the measured."}, "notes": ["BoltzTraP2 interpolated the bands from 952 irreducible k-points. The sums over the Fermi surface are at 300 K, without spin–orbit coupling. The plasma frequency is Drude's, unscreened. All electrons are taken to have one mean free path λ, which isn't calculated. Correlations that make electrons heavier are left out."], "values": {"plasma_frequency_eV": 5.48, "rms_fermi_velocity_1e5_m_per_s": 5.22, "resistivity_times_mean_free_path_1e-16_ohm_m2": 10.3, "lowest_plasma_frequency_eV": 3.74, "highest_plasma_frequency_eV": 6.17, "resistivity_times_mean_free_path_along_best_axis_1e-16_ohm_m2": 7.97, "resistivity_times_mean_free_path_along_worst_axis_1e-16_ohm_m2": 24.6}, "structure": {"cell": {"a": 3.053, "c": 14.488}, "sites": [["Ru", "2g", 0, 0, 0.193], ["Ru", "2g", 0, 0, 0.3984], ["Zn", "1a", 0, 0, 0], ["Al", "1d", 0.5, 0.5, 0.5], ["Al", "2h", 0.5, 0.5, 0.1079], ["Al", "2h", 0.5, 0.5, 0.3]], "relaxed_in": "r²SCAN", "starting_structure": "a calculated one from the Alexandria database"}, "ground_state": {"method": "r²SCAN", "program": "dft", "energy_above_hull_meV_per_atom": 72, "magnetic_order": "none"}, "notes_on_the_results": {"notes": ["The plasma frequency is 6.17 eV in the ab plane and 3.74 along c, with a root mean square of 5.48. On their own k-mesh, these sums have 0.57 states per eV and atom at the Fermi level.", "The resistivity times λ is 7.97 × 10⁻¹⁶ Ω m² in the ab plane and 24.6 along c, with a harmonic mean of 10.3."]}, "run_times": {"this_property": ["r²SCAN single point with band energies (10 atoms, 324 k-points, bands at 70 k-points): 12 s on 4 vCPUs (AMD EPYC).", "r²SCAN single point with band energies, 6 runs (10 atoms, 324 k-points): from 7 s (bands at 156 k-points) to 11 s (bands at 952 k-points) on 16 vCPUs (AMD EPYC), summing to 57 s.", "BoltzTraP2, band interpolation and Boltzmann transport, 4 runs (10 atoms, 9 bands): from 7 s (70 irreducible k-points) to 19 s (952 irreducible k-points) on 4 vCPUs (Intel Xeon), summing to 47 s.", "Together these used 19 vCPU-minutes."]}}